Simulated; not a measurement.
{"formula": "C14H13O5P", "space_group": "P-1", "property": "electric field gradients and quadrupole couplings", "method": {"name": "r²SCAN+rVV10", "program": "dft", "known_error": "In our tests on 74 crystals, 83 quadrupole couplings of various elements lay typically 10% from the measured ones, and within 25% four times in five, though small ones can be far off."}, "notes": ["The gradients are for atoms at rest. Vzz is the tensor's principal value of largest size. A coupling is the size of eQVzz/h, for the isotope's tabulated quadrupole moment Q (Stone, IAEA, INDC(NDS)-0833, 2021). A site's number counts its element's sites in the structure's order.", "Our tests had no ²H. Where water or a CH₃, NH₃ or NH₄ group turns, a measured coupling is an average, and can be far smaller.", "The remaining notes are on the crystal's structure and ground state.", "In a crystal of molecules, the gap in r²SCAN+rVV10 was typically 35 to 45% narrower than by G₀W₀ in our tests."], "caution": "Some of these results are doubtful; see the notes after them.", "structure": {"cell": {"a": 6.232, "b": 6.816, "c": 15.299, "alpha": 79.59, "beta": 84.3, "gamma": 80.43}, "sites": [["C", "2i", -0.0028, 0.1016, 0.103], ["C", "2i", 0.0873, 0.3914, 0.769], ["C", "2i", -0.0034, 0.4259, 0.2808], ["C", "2i", 0.0201, 0.7764, 0.2215], ["C", "2i", 0.0895, 0.0275, 0.824], ["C", "2i", 0.1327, 0.7197, 0.9332], ["C", "2i", 0.1883, 0.4073, 0.3234], ["C", "2i", 0.2142, 0.7559, 0.2627], ["C", "2i", 0.2179, 0.052, 0.0592], ["C", "2i", 0.303, 0.9689, 0.7904], ["C", "2i", 0.2719, 0.2128, 0.3815], ["C", "2i", 0.3438, 0.6655, 0.8989], ["C", "2i", 0.2969, 0.5744, 0.3136], ["C", "2i", 0.4295, 0.7916, 0.8271], ["H", "2i", 0.0885, 0.7032, 0.7132], ["H", "2i", 0.0678, 0.6264, 0.9912], ["H", "2i", 0.2371, 0.3786, 0.8015], ["H", "2i", 0.1938, 0.8936, 0.5333], ["H", "2i", 0.2042, 0.5124, 0.5221], ["H", "2i", 0.2151, 0.084, 0.3621], ["H", "2i", 0.3003, 0.8841, 0.2548], ["H", "2i", 0.3671, 0.0661, 0.7331], ["H", "2i", 0.4414, 0.5268, 0.928], ["H", "2i", 0.4261, 0.1539, 0.9686], ["H", "2i", 0.4458, 0.5629, 0.3467], ["H", "2i", 0.4496, 0.1823, 0.3799], ["H", "2i", 0.4048, 0.2489, 0.1998], ["P", "2i", 0.1682, 0.2175, 0.4951], ["O", "2i", 0.0781, 0.7338, 0.5016], ["O", "2i", 0.2509, 0.0093, 0.552], ["O", "2i", 0.2778, 0.3675, 0.5345], ["O", "2i", 0.2746, 0.1969, 0.996], ["O", "2i", 0.3385, 0.8906, 0.0791]], "relaxed_in": "r²SCAN+rVV10", "starting_structure": "a measured one from the Crystallography Open Database"}, "values": {"sites": {"C1": {"Vzz_1e21_V_per_m2": 1.67, "asymmetry": 0.86}, "C2": {"Vzz_1e21_V_per_m2": 2.87, "asymmetry": 0.13}, "C3": {"Vzz_1e21_V_per_m2": 2.67, "asymmetry": 0.22}, "C4": {"Vzz_1e21_V_per_m2": 2.4, "asymmetry": 0.57}, "C5": {"Vzz_1e21_V_per_m2": 2.96, "asymmetry": 0.25}, "C6": {"Vzz_1e21_V_per_m2": 3.53, "asymmetry": 0.18}, "C7": {"Vzz_1e21_V_per_m2": 2.32, "asymmetry": 0.78}, "C8": {"Vzz_1e21_V_per_m2": 2.79, "asymmetry": 0.18}, "C9": {"Vzz_1e21_V_per_m2": 3.6, "asymmetry": 0.84}, "C10": {"Vzz_1e21_V_per_m2": 2.72, "asymmetry": 0.2}, "C11": {"Vzz_1e21_V_per_m2": -0.65, "asymmetry": 0.41}, "C12": {"Vzz_1e21_V_per_m2": 2.99, "asymmetry": 0.08}, "C13": {"Vzz_1e21_V_per_m2": 2.65, "asymmetry": 0.16}, "C14": {"Vzz_1e21_V_per_m2": 3.55, "asymmetry": 0.11}, "H1": {"Vzz_1e21_V_per_m2": 2.83, "asymmetry": 0.07, "isotope": "2H", "quadrupole_coupling_size_MHz": 0.196, "highest_NQR_line_MHz": 0.15}, "H2": {"Vzz_1e21_V_per_m2": 2.9, "asymmetry": 0.04, "isotope": "2H", "quadrupole_coupling_size_MHz": 0.2, "highest_NQR_line_MHz": 0.152}, "H3": {"Vzz_1e21_V_per_m2": 2.86, "asymmetry": 0.07, "isotope": "2H", "quadrupole_coupling_size_MHz": 0.197, "highest_NQR_line_MHz": 0.151}, "H4": {"Vzz_1e21_V_per_m2": 2.38, "asymmetry": 0.14, "isotope": "2H", "quadrupole_coupling_size_MHz": 0.164, "highest_NQR_line_MHz": 0.129}, "H5": {"Vzz_1e21_V_per_m2": 2.46, "asymmetry": 0.14, "isotope": "2H", "quadrupole_coupling_size_MHz": 0.17, "highest_NQR_line_MHz": 0.134}, "H6": {"Vzz_1e21_V_per_m2": 2.69, "asymmetry": 0.02, "isotope": "2H", "quadrupole_coupling_size_MHz": 0.186, "highest_NQR_line_MHz": 0.14}, "H7": {"Vzz_1e21_V_per_m2": 2.94, "asymmetry": 0.07, "isotope": "2H", "quadrupole_coupling_size_MHz": 0.203, "highest_NQR_line_MHz": 0.156}, "H8": {"Vzz_1e21_V_per_m2": 2.86, "asymmetry": 0.08, "isotope": "2H", "quadrupole_coupling_size_MHz": 0.198, "highest_NQR_line_MHz": 0.152}, "H9": {"Vzz_1e21_V_per_m2": 2.89, "asymmetry": 0.05, "isotope": "2H", "quadrupole_coupling_size_MHz": 0.2, "highest_NQR_line_MHz": 0.152}, "H10": {"Vzz_1e21_V_per_m2": 2.25, "asymmetry": 0.17, "isotope": "2H", "quadrupole_coupling_size_MHz": 0.156, "highest_NQR_line_MHz": 0.123}, "H11": {"Vzz_1e21_V_per_m2": 2.82, "asymmetry": 0.08, "isotope": "2H", "quadrupole_coupling_size_MHz": 0.195, "highest_NQR_line_MHz": 0.15}, "H12": {"Vzz_1e21_V_per_m2": 2.72, "asymmetry": 0.02, "isotope": "2H", "quadrupole_coupling_size_MHz": 0.188, "highest_NQR_line_MHz": 0.142}, "H13": {"Vzz_1e21_V_per_m2": 2.85, "asymmetry": 0.05, "isotope": "2H", "quadrupole_coupling_size_MHz": 0.197, "highest_NQR_line_MHz": 0.15}, "P": {"Vzz_1e21_V_per_m2": -3.66, "asymmetry": 0.39}, "O1": {"Vzz_1e21_V_per_m2": 7.83, "asymmetry": 0.64, "Vzz_axis": "towards a neighbouring P", "isotope": "17O", "quadrupole_coupling_size_MHz": 4.84, "highest_NQR_line_MHz": 1.36}, "O2": {"Vzz_1e21_V_per_m2": 11.1, "asymmetry": 0.84, "Vzz_axis": "at 36° to the line to its nearest atom, an H", "isotope": "17O", "quadrupole_coupling_size_MHz": 6.87, "highest_NQR_line_MHz": 1.87}, "O3": {"Vzz_1e21_V_per_m2": 11.3, "asymmetry": 0.79, "Vzz_axis": "at 35° to the line to its nearest atom, an H", "isotope": "17O", "quadrupole_coupling_size_MHz": 7.02, "highest_NQR_line_MHz": 1.92}, "O4": {"Vzz_1e21_V_per_m2": 12.7, "asymmetry": 0.15, "Vzz_axis": "at 45° to the line to its nearest atom, an H", "isotope": "17O", "quadrupole_coupling_size_MHz": 7.83, "highest_NQR_line_MHz": 2.34}, "O5": {"Vzz_1e21_V_per_m2": -13.2, "asymmetry": 0.37, "Vzz_axis": "at 85° to its shortest bond (to C)", "isotope": "17O", "quadrupole_coupling_size_MHz": 8.19, "highest_NQR_line_MHz": 2.4}}}, "ground_state": {"method": "r²SCAN+rVV10", "program": "dft", "energy_above_hull_meV_per_atom": 148, "magnetic_order": "none"}, "notes_on_the_results": {"notes": ["By Löwdin's projections, O3's p orbital along the axis of Vzz holds 1.46 electrons, and the two across it 1.80 each on average; O4's p orbital along the axis of Vzz holds 1.36 electrons, and the two across it 1.73 each on average; O5's p orbital along the axis of Vzz holds 1.80 electrons, and the two across it 1.49 each on average. These counts move charge from anions to cations, so they compare only between sites with like neighbours, and to about 0.03 electron. In our tests such counts followed large changes of a gradient, but not always those of about 10%.", "Where the asymmetry is near 1, Vzz's sign and axis say little.", "The remaining notes are on the crystal's structure and ground state.", "Its volume ends 7% smaller than in the measured structure from which it began. The calculation leaves out thermal and zero-point expansion."]}, "run_times": {"this_property": ["r²SCAN+rVV10 single point with electric field gradients (66 atoms, 72 k-points): 27 s on 16 vCPUs (AMD EPYC).", "r²SCAN+rVV10 single point (66 atoms, 72 k-points): 77 s on 16 vCPUs (Intel Xeon).", "Together these used 28 vCPU-minutes."]}}